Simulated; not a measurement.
{"formula": "KAg7Br12", "space_group": "Im-3", "property": "relaxed structure and formation energy", "method": {"name": "r²SCAN+rVV10", "program": "dft", "known_error": "On compounds with a large volume per atom in our tests, it missed measured formation enthalpies by 0.06 eV per atom and volumes by 1.7% on average. Its competing phases and elements may have used any of our builds. Put on one zero, their energies agreed within 0.13 meV per atom in nine of ten, but about one magnetic run in fifty ended in another state."}, "notes": ["A learned potential took the relaxation's first steps, and DFT finished it. No distortion of lower symmetry was looked for, except any that an order of spins or orbitals brings, so the crystal may be unstable against one.", "The hull is built from a list of measured and predicted phases of these elements, in the same method. Most of those were relaxed by a learned potential and then loosely by DFT, which in a few left the potential's cell as it was.", "In our tests the cohesive energies of 22 transition metals missed by 0.4 eV per atom on average, and a compound carries its elements' errors in proportion.", "The states at the Fermi level are averaged over about 0.1 eV.", "A label such as Ag1 counts that element's sites, in the structure's order.", "The formation energy is relative to bcc K, fcc Ag and solid Br₂.", "Our list of phases has no other structure of this formula, so none was compared.", "Without a U, r²SCAN+rVV10 can turn an insulating oxide or halide with moments into a metal.", "r²SCAN+rVV10 can give a metal moments that are too large, or that the real one lacks, and can choose the wrong order."], "caution": "Some of these results are doubtful; see the notes after them.", "values": {"formation_energy_eV_per_atom": -0.516, "energy_above_hull_meV_per_atom": 16, "cohesive_energy_eV_per_atom": 2.56, "band_gap_eV": 0.0, "states_at_fermi_level_per_eV_per_atom": 0.81, "unenhanced_sommerfeld_coefficient_mJ_per_K2_per_mol_of_atoms": 1.92, "density_g_per_cm3": 5.46, "volume_Å3_per_atom": 26.67, "magnetic_order": "ferromagnetic", "kind_of_order_is_decided_in_this_method": false, "net_moment_μB_per_formula_unit": 1.09, "dimensions_of_bonding": 3, "is_polar": false, "nearest_neighbours_Å": {"Ag–Br": 2.66, "K–Br": 3.67}, "neighbours": {"K": "12 Br at 3.67 Å [KBr₁₂ icosahedron]", "Ag1": "4 Br at 2.66 Å [AgBr₄ square]", "Ag2": "6 Br at 2.73 Å [AgBr₆ octahedron]", "Br": "3 Ag (1 at 2.66 and 2 at 2.73 Å) and 1 K at 3.67 Å"}, "lowest_mixture_of_other_formulas": [{"formula": "Ag3Br4", "space_group": "C2/m", "share_of_atoms": 0.787, "formation_energy_eV_per_atom": -0.397, "structure_is_by_analogy": true}, {"formula": "KBr3", "space_group": "Pnma", "share_of_atoms": 0.15, "formation_energy_eV_per_atom": -1.036, "structure_is_by_analogy": true}, {"formula": "KAgBr3", "space_group": "Pnma", "share_of_atoms": 0.062, "formation_energy_eV_per_atom": -1.013, "structure_is_from": "Alexandria"}], "energy_above_that_mixture_meV_per_atom": 16}, "structure": {"cell": {"a": 10.218}, "sites": [["K", "2a", 0, 0, 0], ["Ag", "6b", 0, 0.5, 0.5], ["Ag", "8c", 0.25, 0.25, 0.25], ["Br", "24g", 0, 0.1796, 0.3109]], "relaxed_in": "r²SCAN+rVV10", "before_relaxation": {"source": "a calculated one from the Alexandria database", "space_group": "Im-3", "cell": {"a": 10.424}, "sites": [["K", "2a", 0, 0, 0], ["Ag", "6b", 0, 0.5, 0.5], ["Ag", "8c", 0.25, 0.25, 0.25], ["Br", "24g", 0, 0.1764, 0.3127]]}}, "notes_on_the_results": {"notes": ["Through its 4 Br, Ag1 shares corners with 8 Ag (Ag–Br–Ag 110°). Through its 6 Br, Ag2 shares corners with 12 Ag (Ag–Br–Ag 110 to 139°). That count leaves out K.", "The relaxed crystal is itself among the listed phases, one from Alexandria.", "The magnetic order is undecided, since the lowest states are too close to rank with confidence."]}, "run_times": {"relaxation_and_ground_state": ["The learned potential PET-MAD, first guess at the structure, which DFT may not use (20 atoms): 9 s on 4 vCPUs (AMD EPYC).", "r²SCAN+rVV10 single point, 4 runs (20 atoms): from 14 s (32 k-points, light settings) to 38 s (32 k-points, spin-polarised, light settings) on 4 vCPUs (Intel Xeon), summing to 1.9 min.", "r²SCAN+rVV10 single point, 7 runs: from 12 s (20 atoms, 6×6×6 k-mesh, spin-polarised) to 36 s (40 atoms, 16 k-points, spin-polarised, light settings) on 16 vCPUs (Intel Xeon), summing to 2.3 min.", "r²SCAN+rVV10 relaxation (20 atoms, 5×5×5 k-mesh, spin-polarised, 7 steps): 42 s on 16 vCPUs (Intel Xeon).", "r²SCAN+rVV10 single point with band energies, 2 runs (20 atoms, 6×6×6 k-mesh, spin-polarised): 20 s (bands at 2 k-points) and 47 s (bands at 35 k-points) on 16 vCPUs (Intel Xeon).", "Together these used 74 vCPU-minutes."]}}